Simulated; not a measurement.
{"material": "amorphous Sn₀.₈Dy₀.₂O₁.₉ on GaN", "family": "amorphous insulators on GaN and silicon carbide", "design": {"channel": "GaN", "host": "Sn", "guest": "Dy", "share": 0.2, "nitrogen": 0}, "what": "band alignment of amorphous Sn₀.₈Dy₀.₂O₁.₉ on GaN(0001)", "method": "The line-up is the mean of 10 stacks in r²SCAN, and the insulator's edges are the median of 6 vibrating cells in dielectric-dependent PBE0. All were quenched with the learned potential PET-MAD. The channel's edges are HSE06's, with spin–orbit coupling. The code is our DFT code, but for the channel's lattice and spin–orbit shift and the permittivity, which are VASP's. The interfaces are abrupt, with no interlayer. A stack has a gap if r²SCAN gives it over 0.3 eV at its one k-point. The others are averaged in, and the barriers are unsound if they are the majority. The optical permittivity is from r²SCAN in VASP.", "check_against_measurements": {"summary": "Barriers for holes were compared with 18 photoemission values from three groups, mostly of simple oxides on GaN. A change of insulator within one group's values was 0.63 eV off, against 1.03 eV for predicting no change, but among the metal oxides alone it was hardly better than predicting no change. Barriers for electrons failed the same check (1.6 eV off, no better than no change), and oxynitrides, the interface's own dipole and the other properties are unchecked.", "properties": {"barrier for holes": {"bar": "missed, with an error in a change of 0.63 eV, where 0.5 was allowed and predicting no change gives 1.03", "least_change_taken_as_resolved": "0.65 eV"}}, "failed": {"barrier for electrons": "an error in a change of 1.63 eV, against a bar of 0.50 and 1.60 for predicting no change"}}, "known_limit": "Against 12 measured cases on GaN and SiC, ten of this method's conduction edges were within about 0.8 eV, as often high as low. MgO's was about 3 eV too low, and that of an oxide of Al and Ti 1.5 eV too high. So a change in the barrier for electrons between insulators was no better than predicting none. Where our DFT code holds a lanthanide's 4f shell in the core, it uses pslibrary's PAW files with an added f projector. That projector was set by agreement with VASP, so a repeat in VASP isn't wholly independent.", "caveats": ["The learned potential treated Dy as Y. DFT has Dy with its 4f shell in the core, so the edges leave out any 4f levels.", "By our own rule, a cell is partly crystallised if its cations' strongest Bragg peak is over half a perfect crystal's. Glassy ones have 0.15 to 0.4 of it, and some lie between.", "The hybrid's gaps of these glasses can miss those of real films by about 2 eV either way. Silica's is 9.9 eV against a measured 8.9 (Afanas'ev and Stesmans, 2000), and MgO's barriers on GaN are 2.3 eV for holes and 0.1 for electrons, against a measured 1.2 and 2.8 (Supardan and colleagues, 2019)."], "percent_of_stacks_with_a_gap": 100.0, "channel_gap_ev": 3.154, "values": {"electron_barrier_ev": -0.845, "hole_barrier_ev": 1.163, "insulator_gap_ev": 3.471, "density_g_cm3": 6.644, "optical_permittivity": 4.02}, "standard_errors_of_sampling": {"electron_barrier_ev": 0.087, "hole_barrier_ev": 0.091, "insulator_gap_ev": 0.066, "density_g_cm3": 0.061, "optical_permittivity": 0.03}, "partly_crystallised_but_counted_with_the_rest": {"stacks": "0 of 10", "cells_of_the_glass": "0 of 6"}, "definitions": "The barrier for holes is the channel's valence edge less the insulator's, and that for electrons is the insulator's conduction edge less the channel's. By our own rule, the glass's valence edge passes over one filled level for every 20 anions, which in oxides usually puts it 0.2 to 0.7 eV under the highest, and with nitrogen can put it further. Its conduction edge passes over up to as many empty levels that are spread over fewer than ten atoms.", "run_times": ["r²SCAN and HSE06 on the channel's crystal in our DFT code (4 atoms): 11 s on 16 vCPUs (Intel Xeon).", "melt, quench and vibrations of the glass with PET-MAD, 6 runs (116 atoms): 2,142 to 3,039 s each on 4 vCPUs (AMD EPYC).", "r²SCAN relaxation of the glass in our DFT code, 6 runs (116 atoms): 229 to 1,131 s each on 16 vCPUs (AMD EPYC, Intel Xeon).", "levels of the glass in our DFT code, once with HSE06 and twice with dielectric-dependent PBE0, 6 runs (116 atoms): 370 to 496 s each on 16 vCPUs (AMD EPYC).", "melt and quench of the insulator on the channel with PET-MAD, 10 runs (293 atoms): 762 to 4,343 s each on 16 vCPUs (AMD EPYC, Intel Xeon).", "r²SCAN relaxation of the stack in our DFT code, 10 runs (383 atoms): 339 to 1,789 s each on 16 vCPUs (AMD EPYC, Intel Xeon)."]}